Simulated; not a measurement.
{"formula": "HgIn2Te4", "space_group": "I-4", "property": "relaxed structure and ground state", "method": {"name": "r²SCAN+D3", "program": "dft", "in_general": "The crystal is relaxed with density functional theory in a plane-wave PAW code, using r²SCAN+D3, with spin. That is r²SCAN, a meta-GGA functional, with the D3(BJ) correction for dispersion forces. DFT starts from a learned potential's guess (PET-MAD or PET-OMat) where that lies near the starting structure, and from the starting structure too where the guess goes far. A few collinear magnetic orders are tried wherever a moment survives, and the relaxation keeps the starting symmetry unless such an order lowers it. All this is at 0 K, for perfectly ordered crystals, without zero-point energy, spin–orbit coupling or a Hubbard U. D3 adds an attraction between pairs of atoms, whose strength goes by their elements and their numbers of neighbours. It is used with Becke–Johnson damping and without its three-body term. D4 has one, but its pair terms differ too, since they depend on charges and have other fitted numbers. In the binding between layers, chains or molecules, that difference outweighed the triples in about half of 38 crystals that we compared. For some elements the pairs' strength can change abruptly with the number of neighbours, which put steps of up to 75 meV per atom in the energies of their measured crystals as we scaled the cells. Such steps turned up with Cr, Mn, Fe, Co, Ni, Ge, Mo, Tc, Ru, Pd, In, Sn, W, Re, Tl and Pb, though seldom with some of them.", "caveats": ["Spin–orbit coupling, which is left out, may narrow this gap. In our tests on 257 tellurides, pooled over methods from PBE and r²SCAN to hybrids and G₀W₀, it took 0.2 eV off the gap in the median, and up to 0.6.", "Two orderings of Hg and In have been reported. This is the one in I-4, and the one in I-42m is calculated apart."]}, "notes": ["The dispersion term of r²SCAN+D3 can change abruptly with an atom's number of neighbours. As we scaled measured crystals' cells, this put steps of up to 5 meV per atom in the energies of some with In. We didn't check this crystal or its elements' references for such a step. One could make its cell and energy wrong."], "values": {"volume_Å3_per_atom": 35.29, "density_g_per_cm3": 6.32, "formation_energy_eV_per_atom": -0.387, "band_gap_eV": 1.0, "least_direct_gap_eV": 1.0, "magnetic_order": "none"}, "structure": {"cell": {"a": 6.294, "c": 12.471}, "sites": [["Hg", "2a", 0, 0, 0], ["In", "2b", 0, 0, 0.5], ["In", "2c", 0, 0.5, 0.25], ["Te", "8g", 0.2229, 0.2721, 0.638]], "relaxed_in": "r²SCAN+D3", "starting_structure": "a measured one from the Crystallography Open Database", "before_relaxation": {"space_group": "I-4", "cell": {"a": 6.186, "c": 12.37}, "sites": [["Hg", "2a", 0, 0, 0], ["In", "2b", 0, 0, 0.5], ["In", "2c", 0, 0.5, 0.25], ["Te", "8g", 0.23, 0.27, 0.635]]}}, "measured": ["Measured at an unlisted temperature: a = 6.186 Å and c = 12.370 Å (Hahn et al., Zeitschrift für anorganische und allgemeine Chemie 279, 241, 1955; COD 1537380). The relaxed volume is 4.4% larger. In the measured cell, the relaxed fractional coordinates put every atom within 0.06 Å of its measured place."], "notes_on_the_results": {"notes": ["Relaxed HgIn₂Te₄: space group I-4, 7 atoms in the primitive cell, 35.29 Å³ per atom, 6.32 g/cm³", "Neighbours: Hg has 4 Te at 2.84 Å [HgTe₄ tetrahedron, angles 105 to 112°]. In1 has 4 Te at 2.80 Å [InTe₄ tetrahedron, angles 104 to 112°]. In2 has 4 Te at 2.82 Å [InTe₄ tetrahedron, angles 104 to 121°]. Te has 2 In at 2.80 and 2.82 Å and 1 Hg at 2.84 Å.", "Formation energy: −0.387 eV per atom, from solid Hg (space group R-3m), fcc In (space group Fm-3m, not its usual form) and trigonal Te (space group P3_121).", "Magnetism: no moments survive from a start with parallel spins.", "Band gap (r²SCAN+D3): 1.00 eV, direct, at Γ. Spin–orbit coupling, which is left out, may narrow this gap. In our tests on 257 tellurides, pooled over methods from PBE and r²SCAN to hybrids and G₀W₀, it took 0.2 eV off the gap in the median, and up to 0.6."]}, "run_times": {"this_calculation": ["r²SCAN+D3 single point, 2 runs (7 atoms): 13 s (6×6×6 k-mesh) and 14 s (36 k-points, spin-polarised) on 4 vCPUs (AMD EPYC).", "r²SCAN+D3 relaxation (7 atoms, 75 k-points, 6 steps): 19 s on 4 vCPUs (AMD EPYC).", "r²SCAN+D3 relaxation (7 atoms, 144 k-points, 2 steps): 8 s on 16 vCPUs (AMD EPYC).", "r²SCAN+D3 single point with band energies, 2 runs (7 atoms, 5×5×5 k-mesh): 12 s (bands at 3 k-points) and 49 s (bands at 80 k-points) on 4 vCPUs (AMD EPYC).", "s-dftd3, D3 dispersion energies at several volumes (7 atoms): 2 s on 4 vCPUs (Intel Xeon).", "Together these used 9.4 vCPU-minutes."]}}